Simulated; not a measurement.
{"formula": "Y2ZnIn3", "space_group": "Pmm2", "property": "Bader charges", "method": {"name": "r²SCAN, with Bader's analysis of the density", "program": "our DFT code", "known_error": "In our tests on over 100 crystals, our DFT code's and VASP's mean charges of an element differed by 0.01 e in the median, and by about 0.3 e at most, in perchlorates, where our DFT code's match a calculation with all the electrons."}, "notes": ["Sites are numbered by element in the order of the structure's list, and are given only where an element's atoms differ by 0.05 e or more.", "A Bader charge is not an oxidation state: in a salt it's usually smaller, and in an alloy it also counts how the atoms share the space.", "Our own script averages the atoms' charges, and gives any maximum of the density on a bond between two like atoms of a non-metal or metalloid to those atoms.", "Electrons between the atoms, as in an electride, count as an atom's unless the density has a maximum there."], "structure": {"cell": {"a": 3.65, "b": 4.751, "c": 8.261}, "sites": [["Y", "1a", 0, 0, 0], ["Y", "1b", 0, 0.5, 0.489], ["Zn", "1c", 0.5, 0, 0.3223], ["In", "1c", 0.5, 0, 0.6446], ["In", "1d", 0.5, 0.5, 0.173], ["In", "1d", 0.5, 0.5, 0.8297]], "relaxed_in": "r²SCAN", "starting_structure": "a calculated one from the Alexandria database"}, "values": {"mean_charges_e": {"Y": 1.47, "Zn": -0.57, "In": -0.79}, "charges_of_unlike_sites_e": {"In1": -0.77, "In2": -0.82, "In3": -0.79}, "mean_basin_volumes_Å3": {"Y": 18.1, "Zn": 21.9, "In": 28.4}}, "ground_state": {"method": "r²SCAN", "program": "our DFT code", "energy_above_hull_meV_per_atom": 46, "magnetic_order": "none"}, "run_times": {"this_property": ["Our DFT code, r²SCAN single point with Bader charges (6 atoms, 630 k-points): 35 s on 4 vCPUs (Intel Xeon)."]}}